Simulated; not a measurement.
{"material": "amorphous La₄₉Hf₃₂Al₁₉ oxide", "family": "amorphous high-κ oxides", "design": {"base": "La", "second": "Al", "second_percent": 19, "third": "Hf", "third_percent": 32, "fourth": null, "fourth_percent": 0, "nitrogen": 0}, "nominal_atomic_percent": {"Al": 7.14, "Hf": 12.03, "La": 18.42, "O": 62.41}, "method": "One cell of this glass, which learned potentials quenched from the melt and DFT then relaxed. One cell's values scatter about the glass's. Springs kept the hot anions from pairing. So fast a quench leaves more disorder than a real glass has, and the composition may really crystallise or unmix. VASP then calculated the cells in r²SCAN+rVV10 at one k-point, without spin. A cell counts as relaxed if no force is over 0.15 eV/Å. A learned potential proposes how the ions follow a strain or a field, and directions in which it slides are pinned. That can leave one cell's modulus a fifth too high. The moduli are Voigt's averages, an upper bound. Neighbours are counted within 1.32 times the cation's usual distance to its three nearest anions, and their means are over the cations. The mean bond length averages each kind of bond's median. The formation energy is from the elements' crystals and molecules, whose runs had their own cutoff and k-meshes, with no correction. The electrons' responses are plain r²SCAN's. The spectrum is of independent electrons on a finer mesh, with the empty bands raised by HSE06's shift. Tauc's line is fitted where α is 30,000 to 200,000 per cm, and no gap is given where it ends well below the cells' lowest transitions. The index is at 633 nm, from ε∞ in a finite field, with that spectrum's dispersion.", "check_against_measurements": {"summary": "Against measurements on dense films and bulk glasses of oxides and oxynitrides, this method's mean error, and its root-mean-square error in a change, were: density 1% low and 5% (45 cases); Young's modulus 18% low and 21% (29 cases); index 1% high and 3% (34 cases); dielectric constant κ 3% low and 37% (76 cases); Tauc gap 13% low and 23% (31 cases, and 1 with no value). Over amorphous materials of all sorts, they were 1% high and 2% for 50 bond lengths, and 1% high and 13% for 53 coordination numbers. No formation energy or thermal conductivity was compared.", "properties": {"density": {"bar": "met", "least_change_taken_as_resolved": "12%"}, "Young's modulus": {"bar": "missed, with an error in a change of 21% (23% among films), against a bar of 11% and 64% for predicting no change", "least_change_taken_as_resolved": "26%"}, "refractive index": {"bar": "missed, with an error in a change of 4.1% among films, against a bar of 3.5% and 19% for predicting no change", "least_change_taken_as_resolved": "7%"}, "dielectric constant κ": {"bar": "missed, with an error in a change of 37% (45% among films), against a bar of 15% and 90% for predicting no change", "least_change_taken_as_resolved": "57%"}, "Tauc gap": {"bar": "missed, with an error in a change of 23%, against a bar of 9% and 39% for predicting no change", "least_change_taken_as_resolved": "26%"}, "mean bond length": {"bar": "missed, with an error in a change of 2.7% among films, against a bar of 2% and 22% for predicting no change", "least_change_taken_as_resolved": "4%"}, "mean coordination number": {"bar": "missed, with an error in a change of 13% (15% among films), against a bar of 10% and 69% for predicting no change", "least_change_taken_as_resolved": "17%"}}}, "known_limit": "In the comparison with measurements, five of nine films with much La or Zr had a calculated κ of 1.6 to 1.8 times the measured one, though two of LaLuO₃ had a third too little. So a rise in κ that comes from adding either may not be real.", "atoms_in_the_cell": {"Al": 7, "Hf": 12, "La": 19, "O": 63}, "density_g_per_cm3": 6.777, "youngs_modulus_gpa": 104.651, "mean_coordination": 6.105, "mean_bond_length_angstrom": 2.277, "formation_energy_ev_per_atom": -3.642, "static_dielectric_constant": 21.732, "refractive_index": 2.013, "tauc_gap_ev": 5.44, "bulk_modulus_gpa": 102.236, "shear_modulus_gpa": 39.36, "electronic_dielectric_constant": 3.94, "hse06_gap_between_levels_at_gamma_ev": 5.118, "failures": [], "structure_from_the_learned_potential": {"cubic_cell_side_angstrom": 11.361, "positions_angstrom": {"Al": [[2.628, 0.649, 3.568], [0.5, 5.529, 7.232], [0.281, 11.084, 8.77], [3.241, 1.093, 8.842], [7.602, 9.176, 4.464], [6.796, 7.423, 9.222], [6.832, 6.263, 7.037]], "Hf": [[10.585, 4.828, 1.878], [9.235, 4.036, 5.93], [10.726, 0.693, 1.57], [2.8, 4.117, 8.567], [10.79, 8.785, 0.279], [5.629, 1.841, 10.328], [8.252, 7.153, 1.38], [3.633, 7.401, 8.376], [8.098, 1.313, 4.577], [5.075, 7.555, 2.07], [0.566, 2.502, 7.006], [4.414, 7.64, 5.159]], "La": [[5.612, 5.217, 10.949], [4.916, 2.219, 6.081], [7.465, 10.318, 10.956], [0.194, 2.79, 10.417], [2.994, 2.469, 1.129], [10.79, 10.744, 4.925], [6.185, 10.095, 7.4], [2.333, 4.484, 4.385], [6.565, 4.624, 3.767], [2.384, 10.307, 11.135], [9.288, 5.412, 9.789], [7.994, 2.532, 1.095], [9.84, 8.638, 7.998], [8.422, 1.488, 8.192], [2.462, 10.564, 6.394], [1.812, 6.252, 11.089], [5.489, 11.054, 2.706], [9.818, 7.033, 4.612], [1.646, 8.385, 3.119]], "O": [[10.458, 7.441, 10.132], [5.128, 6.439, 6.676], [2.039, 11.064, 8.91], [4.038, 8.81, 3.331], [1.654, 10.633, 4.059], [4.452, 2.79, 8.764], [9.783, 0.964, 3.356], [6.351, 0.735, 0.584], [2.492, 8.212, 9.688], [6.472, 6.129, 1.619], [6.809, 5.686, 8.751], [5.34, 8.344, 9.215], [7.44, 3.136, 5.482], [8.415, 10.319, 8.701], [3.879, 5.663, 9.45], [3.779, 8.746, 6.835], [7.574, 10.81, 3.823], [9.214, 3.829, 7.906], [3.893, 6.601, 0.85], [6.931, 2.069, 3.153], [9.735, 1.996, 5.941], [1.877, 2.2, 8.642], [2.148, 6.075, 7.577], [9.545, 4.672, 3.772], [10.236, 6.963, 1.931], [1.095, 1.057, 5.908], [4.042, 0.556, 4.644], [4.139, 0.395, 7.47], [1.141, 5.166, 2.337], [10.843, 1.304, 8.525], [6.051, 8.991, 5.257], [2.62, 6.849, 4.681], [2.086, 2.286, 3.251], [11.246, 10.162, 1.853], [1.337, 8.277, 0.765], [7.916, 7.842, 3.31], [8.97, 9.128, 5.574], [11.131, 4.949, 11.205], [10.445, 6.506, 7.049], [3.32, 0.209, 1.946], [7.605, 7.217, 10.717], [5.203, 3.226, 0.542], [7.885, 5.677, 5.786], [8.889, 9.004, 0.81], [0.101, 4.282, 5.929], [1.054, 1.084, 0.413], [7.53, 7.83, 7.678], [11.243, 10.141, 10.218], [5.278, 6.489, 3.809], [2.582, 3.426, 6.6], [6.416, 0.459, 9.171], [7.394, 2.914, 10.176], [10.433, 2.84, 1.357], [4.578, 3.752, 4.406], [3.769, 0.898, 10.536], [8.667, 5.076, 0.833], [0.093, 8.529, 4.683], [0.044, 10.194, 7.269], [9.222, 0.633, 0.314], [2.324, 3.852, 10.646], [6.002, 9.136, 1.271], [7.103, 0.658, 6.294], [0.575, 4.322, 8.531]]}}, "structure_relaxed_by_dft": {"cubic_cell_side_angstrom": 11.357, "positions_angstrom": {"Al": [[2.632, 0.631, 3.564], [0.506, 5.536, 7.22], [0.274, 11.079, 8.778], [3.237, 1.116, 8.842], [7.601, 9.173, 4.475], [6.796, 7.422, 9.217], [6.826, 6.26, 7.033]], "Hf": [[10.578, 4.83, 1.865], [9.234, 4.04, 5.925], [10.717, 0.705, 1.561], [2.799, 4.123, 8.553], [10.784, 8.773, 0.29], [5.626, 1.832, 10.329], [8.239, 7.16, 1.381], [3.637, 7.403, 8.378], [8.098, 1.314, 4.581], [5.071, 7.535, 2.084], [0.538, 2.505, 7.002], [4.409, 7.645, 5.161]], "La": [[5.637, 5.205, 10.937], [4.908, 2.223, 6.072], [7.47, 10.313, 10.943], [0.191, 2.793, 10.401], [3.002, 2.464, 1.126], [10.789, 10.727, 4.896], [6.159, 10.098, 7.4], [2.339, 4.468, 4.375], [6.579, 4.626, 3.759], [2.37, 10.311, 11.135], [9.284, 5.422, 9.766], [7.987, 2.528, 1.09], [9.838, 8.639, 7.983], [8.406, 1.485, 8.192], [2.447, 10.567, 6.419], [1.825, 6.238, 11.1], [5.49, 11.027, 2.704], [9.807, 7.031, 4.608], [1.658, 8.396, 3.112]], "O": [[10.435, 7.45, 10.124], [5.118, 6.451, 6.696], [2.033, 11.079, 8.906], [4.046, 8.812, 3.343], [1.658, 10.619, 4.072], [4.437, 2.779, 8.769], [9.776, 0.969, 3.353], [6.329, 0.719, 0.584], [2.498, 8.225, 9.689], [6.469, 6.12, 1.617], [6.807, 5.679, 8.748], [5.346, 8.352, 9.211], [7.434, 3.131, 5.495], [8.406, 10.313, 8.696], [3.876, 5.664, 9.458], [3.772, 8.748, 6.832], [7.58, 10.804, 3.831], [9.247, 3.825, 7.911], [3.879, 6.573, 0.882], [6.941, 2.079, 3.15], [9.728, 1.992, 5.941], [1.869, 2.208, 8.624], [2.154, 6.09, 7.574], [9.53, 4.675, 3.774], [10.234, 6.964, 1.913], [1.086, 1.063, 5.905], [4.054, 0.555, 4.631], [4.131, 0.4, 7.473], [1.141, 5.159, 2.325], [10.834, 1.302, 8.527], [6.051, 8.989, 5.259], [2.629, 6.831, 4.66], [2.084, 2.265, 3.242], [11.24, 10.167, 1.858], [1.337, 8.273, 0.773], [7.913, 7.838, 3.318], [8.972, 9.126, 5.579], [11.12, 4.954, 11.199], [10.423, 6.487, 7.048], [3.309, 0.172, 1.94], [7.599, 7.216, 10.715], [5.218, 3.226, 0.552], [7.877, 5.666, 5.785], [8.884, 9.003, 0.816], [0.1, 4.291, 5.918], [1.044, 1.091, 0.403], [7.531, 7.818, 7.672], [11.238, 10.137, 10.224], [5.314, 6.498, 3.829], [2.6, 3.441, 6.589], [6.401, 0.462, 9.157], [7.393, 2.912, 10.16], [10.428, 2.837, 1.362], [4.58, 3.755, 4.384], [3.766, 0.905, 10.537], [8.653, 5.062, 0.84], [0.09, 8.51, 4.673], [0.041, 10.197, 7.269], [9.218, 0.637, 0.291], [2.322, 3.838, 10.65], [6.011, 9.104, 1.279], [7.102, 0.652, 6.294], [0.596, 4.326, 8.51]]}}, "run_times": ["melt and quench on the learned potential PET-MAD-S 1.6 (with VASP's single points, to correct its pressure), 6 runs (96 to 101 atoms): 6,545 to 8,875 s each on 4 vCPUs (AMD EPYC).", "r²SCAN+rVV10 relaxation in VASP, 6 runs (96 to 101 atoms): 510 to 2,033 s each on 16 vCPUs (AMD EPYC, Intel Xeon).", "r²SCAN response to a field in VASP, 4 runs (101 atoms): 1,564 to 4,032 s each on 16 vCPUs (AMD EPYC, Intel Xeon).", "r²SCAN+rVV10 force constants in VASP, 4 runs (101 atoms): 1,406 to 2,608 s each on 16 vCPUs (AMD EPYC, Intel Xeon).", "r²SCAN+rVV10 elastic constants in VASP, 6 runs (96 to 101 atoms): 2,018 to 4,802 s each on 16 vCPUs (AMD EPYC).", "HSE06 levels in VASP, 4 runs (101 atoms): 333 to 442 s each on 16 vCPUs (AMD EPYC, Intel Xeon).", "r²SCAN optical spectrum in VASP, 4 runs (101 atoms): 1,280 to 1,526 s each on 16 vCPUs (AMD EPYC)."]}